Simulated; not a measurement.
{"title": "Selective deposition: binding and first reactions of HfCl₄ [hafnium tetrachloride] on W(110), with half a layer of O in threefold hollows (2×1)", "notation": "A star marks what is bound to the surface.", "series": [{"series": "Selective deposition: HfCl₄ [hafnium tetrachloride] on each surface", "what_changes": "the surface"}, {"series": "Selective deposition: each precursor on W(110), with half a layer of O in threefold hollows (2×1)", "what_changes": "the precursor"}], "method": {"slab": "The slab was cut from the bulk crystal, with 4 atomic layers. The lowest 2 are held at the bulk's places. For this record DFT relaxed all but the 32 held atoms of the slab's 72 (W₆₄O₈), in a periodic cell of 10.95 by 10.95 Å at 109° (1.13 nm²) that is 27.5 Å high.", "dft": "Plane-wave PAW DFT, with a cutoff of 540 eV (around which the plane waves fade out), a 3×3 mesh of k-points centred on Γ, Gaussian smearing of 0.2 eV and a dipole correction. Each gas is one molecule in a box, at the same cutoff. Structures were converged on r²SCAN+rVV10's own forces, to 0.03 eV/Å unless a doubt says otherwise, by our optimiser, in which a learned potential only chooses the next point. Each energy is then a single point with a search for lower electronic states, magnetic ones included. The values in optB88-vdW, rev-vdW-DF2 and RPBE are such single points on r²SCAN+rVV10's structures, and not those methods' own minima or saddles. RPBE has no dispersion term, so can put a state that dispersion binds, as it does a large adsorbed molecule, far too high.", "search_for_poses": "Poses of the whole molecule were proposed by the learned potential PET-MAD-S 1.6.0 and another learned potential, from 208 starts and by brief heating. DFT relaxed 6 of the lowest. The bound state is the lowest that stayed whole, of those and of the reactions' own starts, and a lower one may exist.", "search_for_reactions": "The sorts of reaction were chosen by rule, from the molecule's groups and the face's sites. Each was searched with the potential PET-MAD (PET-MAD-S 1.6, learned from r²SCAN without spin), with D3(BJ) added, from many docked starts at a few sites of each kind and from the lowest poses, by climbing from half-made bonds and by driving them. DFT followed the likeliest paths of the likeliest sorts, going by their tops and by how firmly their products are held. A product is its own path's, and a lower one may lie at another site. No barrier was searched for between the gas, the bound state and a path's own start. A lower path, or another reaction altogether, may exist.", "states": "All of these are r²SCAN+rVV10's, unless a key names another method. An atom's number is its place in the cell, and a bonded neighbour is any atom within about 1.3 times the sum of the covalent radii, which at a saddle can be a mere contact. Energies count from the surface before the step, with any arriving gas far away. An imaginary wavenumber is from DFT's curvature along a direction that the optimiser's model gave, so its size is a lower limit. Where a molecule has no bound empty level, its LUMO is a state of its box. The dipole is the whole cell's, and is positive where its positive end is on top. Positions are those of the molecule and the atoms that hold it, with the vacuum along +z."}, "known_errors": ["This method's transition states missed our check against measurements: r²SCAN+rVV10 put 18 of 19, mostly of small molecules on silicon and metals, lower against the gas than experiments do, and was off by 0.38 eV on average (76% of their mean size, or 3.7 decades in a rate at 250 °C), and rev-vdW-DF2 by 0.30 eV (59%). A second check judged r²SCAN+rVV10's mean errors by pass marks that we fixed beforehand. Its measurements are mostly of small molecules, and its desorptions mostly of weakly bound ones, near 200 K. The 55 free-energy barriers to desorption from metals were 22% off, mostly too high, which passes, but is no better than guessing one value for all (rev-vdW-DF2 was 30% off, mostly too low, and misses). Without Au and Ag r²SCAN+rVV10's error is 32%, which would miss. The 31 on bare oxides and graphite were 18% off, which passes (rev-vdW-DF2 was 29% off, and misses). The 20 prefactors of desorption were 1.5 decades off, mostly too high, which only just passes, but is no better than guessing one value for all. The 16 free-energy barriers to a first reaction on metals were 26% off, mostly too low, which misses (rev-vdW-DF2 was 26% off, mostly too low, and misses). The 14 free-energy barriers to a layer's decomposition on metals were 51% off, mostly too high, which misses, and is no better than guessing one value for all (rev-vdW-DF2 was 50% off, and misses). The worst was four times too high, in a perfect layer that left its fragments no free site, and 3 more layers gave no value. The 10 chances that a precursor reacts at a collision were 4.2 decades off, too high in 8, which misses, and is no better than guessing one value for all (rev-vdW-DF2 was 4.0 decades off, too high in 8, and misses). About half of those references are our estimates from the dose that saturates a face, whereas the calculation is for its best site. The 12 chances that H₂ or CH₄ reacts at a collision with a metal were 1.6 decades off, too high in 12, which passes (rev-vdW-DF2 was 1.0 decades off, too high in 10, and passes). The 43 full layers' densities were 27% off, which misses. On metals the outcome was right for 42 of 43 molecules that react on heating, and 18 of 27 that leave whole, which misses. Another 5 of its slowest cases hadn't ended. No rate was checked for a precursor of Mo, Ru or Hf, on a native oxide, or for any precursor on a layer.", "In r²SCAN+rVV10, 39 bound states moved by 0.02 eV on average (1% of the binding), and by 0.2 eV at most. The tops of 34 fastest reactions moved by 0.11 eV (11% of the barrier): four were lower by 0.1 to 0.5 eV, and three were higher, the worst by 0.8 and 1.2 eV. Once a slower reaction's top fell by 0.5 eV, which made it the fastest. Both searches share their potentials and their rules for sites, so they can miss the same path.", "Outside the rates, energies are electronic ones, extrapolated to no smearing, with no zero-point, thermal or entropy terms and no spin–orbit coupling. They hold for this slab and coverage, and the slab's size wasn't varied for this case.", "The face is one ideal slab, without steps, defects or impurities other than any that its description names, and it carries one such molecule in each cell.", "These are calculated steps on ideal slabs, and no forecast of whether or where a film grows, even where the methods agree. A rule that we built on such steps called 22 of 50 published cases of selective deposition rightly (44%), where always saying “no selectivity” gets 25."], "binding": {"value": {"quantity": "adsorption energy, which is negative where it binds. With its sign turned it's the barrier to desorption, if none lies in the way of adsorption", "eV": {"r²SCAN+rVV10": -2.18, "optB88-vdW": -1.82, "rev-vdW-DF2": -1.76, "RPBE": 0.08}, "agreement": "The slab's 3 methods with dispersion agree on the sign, and span 0.42 eV, or 19% of r²SCAN+rVV10's value. RPBE, without dispersion, has the opposite sign to r²SCAN+rVV10."}, "relaxed_poses_above_the_lowest_in_r²SCAN+rVV10_eV": "0.00 (it reacted), 0.17, 0.33, 0.33, 0.40, 0.40. These are the relaxations' own energies, before any search for a lower magnetic state.", "held_by": "2 bonds between its Hf and the face's O, 3 bonds between its Cl and the face's W and 3 bonds between its Hf and the face's W", "shortest_distances_Å": {"its Hf to the face's O": 2.07, "its Cl to the face's W": 2.53, "its Hf to the face's W": 3.17}, "its_most_stretched_bond": "Hf–Cl, by 20%", "states": {"the surface alone": {"bonded_neighbours_Å": {"O69": "W57 2.04, W61 2.04, W62 2.07", "O72": "W60 2.04, W64 2.05, W61 2.07"}, "bader_charges_e": {"O69": -1.14, "O72": -1.14}, "work_function_eV": 5.13, "dipole_e_Å": 0.0}, "the free molecule": {"bonded_neighbours_Å": {"Hf73": "Cl77 2.30, Cl74 2.30, Cl76 2.30, Cl75 2.30"}, "bader_charges_e": {"Hf73": 2.39}, "homo_lumo_gap_eV": {"r²SCAN+rVV10": 5.88}}, "the bound molecule": {"bonded_neighbours_Å": {"O69": "Hf73 2.07, W61 2.08, W62 2.12, W57 2.23", "O72": "W64 2.02, W61 2.12, W60 2.20, Hf73 2.14", "Hf73": "O69 2.07, O72 2.14, Cl77 2.34, Cl76 2.38, Cl75 2.52, Cl74 2.76, W57 3.17, W61 3.19, W60 3.34"}, "bader_charges_e": {"O69": -1.26, "O72": -1.25, "Hf73": 2.45, "sum over the atoms from the gas": -0.02}, "work_function_eV": 5.67, "dipole_e_Å": -0.35}}, "vibrations": {"method": "r²SCAN+rVV10, harmonic, with imaginary wavenumbers written as negative", "moving_atoms": "Cl4HfO2", "zero_point_energy_less_the_reactants_eV": 0.03, "wavenumbers_per_cm": [636, 565, 496, 444, 377, 365, 356, 316, 268, 244, 200, 160, 149, 131, 103, 93, 78, 77, 64, 42, 34]}, "positions_Å": "W53 6.40 5.14 12.73; W57 9.02 5.21 12.68; W60 9.88 2.65 12.80; W61 11.91 5.16 12.66; W62 10.96 7.72 12.70; W64 12.79 2.55 12.70; O69 10.61 6.08 13.99; O72 11.54 3.53 13.96; Hf73 10.46 4.61 15.45; Cl74 7.93 5.60 14.94; Cl75 9.38 2.34 15.30; Cl76 12.68 5.18 16.07; Cl77 9.71 4.86 17.66"}, "reactions": [{"sort": "scission of its Hf–Cl bond", "equation": "HfCl₄ → HfCl₃* + Cl*", "reacting_bonds": {"where_the_path's_search_began": "with the molecule's Hf brought to an O atom bonded to three W, and its Cl to a W atom bonded to two O and ten W", "bonds_to_break": ["Hf73–Cl74"], "pairs_that_the_search_drew_together": ["Hf73–O65", "Cl74–W54"]}, "outcome": "No barrier was found along this path. DFT followed it downhill to the reacted state. It starts 0.43 eV below the reactants apart, with the gas's nearest atom 3.8 Å from one of the surface's.", "values": [{"quantity": "reaction energy with all the products on the surface, from the reactants apart", "eV": {"r²SCAN+rVV10": -2.35, "optB88-vdW": -1.88, "rev-vdW-DF2": -1.89, "RPBE": 0.16}, "agreement": "The slab's 3 methods with dispersion agree on the sign, and span 0.47 eV, or 20% of r²SCAN+rVV10's value. RPBE, without dispersion, has the opposite sign to r²SCAN+rVV10."}], "states": [{"state": "the path's start", "is": "no minimum, but the point from which DFT's free relaxation began, as the potential's search placed it", "energy_eV": -0.43, "lengths_Å": {"Hf73–Cl74": 2.31, "Hf73–O65": 4.28, "Cl74–W54": 4.31}}, {"state": "the path's end", "is": "a minimum", "energy_eV": -2.35, "lengths_Å": {"Hf73–Cl74": 3.54, "Hf73–O65": 2.01, "Cl74–W54": 2.74}, "bonded_neighbours_Å": {"W54": "O66 2.08, O65 2.16, 10 W at 2.65 to 3.28, Cl74 2.74, Hf73 3.10", "O65": "Hf73 2.01, W53 2.04, W54 2.16, W49 2.50", "Hf73": "O65 2.01, O66 2.06, Cl77 2.33, Cl76 2.45, Cl75 2.50, W50 3.00, W54 3.10, W49 3.19", "Cl74": "W58 2.49, W59 2.65, W54 2.74"}, "bader_charges_e": {"W54": 0.57, "O65": -1.25, "Hf73": 2.4, "Cl74": -0.57, "sum over the atoms from the gas": -0.03}, "work_function_eV": 5.08, "dipole_e_Å": 0.01, "other_bonds_since_the_reactants": "W49–Hf73, W49–Cl76, W50–Hf73, W50–Cl75, W54–Hf73, W58–Cl74, W59–Cl74 and O66–Hf73 formed, and W49–O65 parted"}], "positions_Å": {"the path's end": "W49 3.46 5.19 12.76; W50 2.62 7.79 12.69; W53 6.40 5.15 12.73; W54 5.50 7.76 12.67; W58 8.15 7.79 12.70; W59 7.18 10.42 12.70; O65 5.32 6.17 14.12; Hf73 3.96 7.08 15.28; Cl74 7.04 8.72 14.72; Cl75 1.63 7.99 15.18; Cl76 3.01 4.82 15.32; Cl77 4.67 7.60 17.44"}}], "rates": {"about": "Rates are by transition-state theory, from each named method's energies on r²SCAN+rVV10's structures, with a value for each temperature. The spread is the range of the methods' logarithms. rev-vdW-DF2 and optB88-vdW are close kin, so their agreement shows little. Gases are ideal, with their translation, rigid rotation, symmetry number and spin. Calculated vibrations are r²SCAN+rVV10's harmonic ones, of the whole molecule and of the surface's light atoms that it engages. A small imaginary one counts as real, and any under 50 cm⁻¹ is raised to that. Every site is taken to cover 0.2 nm², to match the calculated one, to ignore its neighbours and to trap each molecule that strikes it while it's empty. Desorption follows from that by detailed balance. “At once” marks a constant over kT/h, about 10¹³ s⁻¹, where this theory fails and no spread is given. A reaction's rate is how fast an unreacted site is converted for good, if that were its only reaction. A product can fall back until its by-product leaves, or until a further step uses it up, which is assumed to take a second. Only the time that a site spends unreacted is counted, so a rate can exceed that step's. A reaction with no barrier, whose product lies below the bound molecule, is taken straight from the gas, with no wait as that molecule, so its rate is an upper limit. The rate includes the wait for a molecule, so it can't exceed the collisions, and methods that all reach that limit may still differ on the barrier. Tunnelling, other conformers and a weakly bound molecule's free gliding are left out, so the spread isn't the whole error. These are single steps on an ideal face, and not rates of growth.", "celsius": [150, 250, 350, 450], "gas_pressure_Pa": 10, "log10_collisions_with_a_site_per_second": [4.2, 4.1, 4.1, 4.0], "the_whole_molecule": {"vibrations": "calculated", "entropy_of_adsorption_J_per_mol_K_at_250_C_and_1_bar": -178, "desorption": {"log10_prefactor_per_second_at_250_C": 17.2, "arrhenius_activation_energy_eV_at_250_C": {"r²SCAN+rVV10": 2.06, "rev-vdW-DF2": 1.65, "optB88-vdW": 1.71}, "log10_rate_constant_per_second": {"r²SCAN+rVV10": [-7.4, -2.7, 0.5, 2.8], "rev-vdW-DF2": [-2.5, 1.3, 3.8, 5.6], "optB88-vdW": [-3.1, 0.8, 3.4, 5.3], "spread": [4.9, 4.0, 3.3, 2.8]}}, "log10_share_of_sites_taken_if_it_did_not_react": {"r²SCAN+rVV10": [0.0, 0.0, 0.0, 0.0], "rev-vdW-DF2": [0.0, 0.0, -0.2, -1.6], "optB88-vdW": [0.0, 0.0, -0.1, -1.2], "spread": [0.0, 0.0, 0.2, 1.6]}}, "reactions": [{"equation": "HfCl₄ → HfCl₃* + Cl*", "note": "No barrier was found on the path to its product. By r²SCAN+rVV10 at 450 °C its product mostly falls back, so its rate rests on the assumed further step, and would be higher if that is quicker.", "vibrations": "calculated", "log10_rate_of_first_reaching_its_product_per_site_per_second": {"r²SCAN+rVV10": [4.2, 4.1, 4.1, 4.0], "rev-vdW-DF2": [4.2, 4.1, 4.1, 4.0], "optB88-vdW": [4.2, 4.1, 4.1, 4.0], "spread": [0.0, 0.0, 0.0, 0.0]}, "log10_rate_per_site_per_second": {"r²SCAN+rVV10": [4.2, 4.1, 4.0, 2.4], "rev-vdW-DF2": [4.2, 3.7, 1.2, -0.8], "optB88-vdW": [4.2, 3.7, 1.1, -0.8], "spread": [0.0, 0.4, 2.9, 3.2]}}]}, "run_times": ["placing of the adsorbate's starts, by geometry alone: 3 s on 4 vCPUs (AMD EPYC).", "relaxations with a learned potential, and not DFT, 2 runs (77 atoms): 2 to 11 s each on one shared H100.", "anneals by molecular dynamics, and relaxations with a learned potential, and not DFT, 2 runs (77 atoms): 12 to 73 s each on one shared H100.", "search for poses with the learned potential PET-MAD-S 1.6.0 and D3 (77 atoms): 684 s on 16 vCPUs (AMD EPYC).", "r²SCAN+rVV10 relaxation, with the learned potential PET-MAD choosing the steps, 9 runs (72 to 77 atoms): 151 to 1,297 s each on 16 vCPUs (AMD EPYC, Intel Xeon).", "r²SCAN+rVV10 single point, with a search for lower electronic states, 6 runs (72 to 77 atoms): 606 to 1,897 s each on 16 vCPUs (AMD EPYC, Intel Xeon).", "r²SCAN+rVV10 relaxation of a molecule in the DFT code, with the learned potential PET-MAD choosing the steps (5 atoms): 19 s on 8 vCPUs (AMD EPYC).", "r²SCAN+rVV10 single point of a molecule in the DFT code, with a search for lower electronic states (5 atoms): 35 s on 8 vCPUs (AMD EPYC).", "search for the step's paths with the learned potential PET-MAD and D3(BJ) (77 atoms): 2,055 s on 16 vCPUs (AMD EPYC).", "r²SCAN+rVV10 search for saddles and their ends in the DFT code, with the learned potential PET-MAD choosing the steps (77 atoms): 711 s on 32 vCPUs (AMD EPYC).", "rev-vdW-DF2 single point of a molecule in the DFT code, with a search for lower electronic states (5 atoms): 25 s on 8 vCPUs (AMD EPYC).", "optB88-vdW single point of a molecule in the DFT code, with a search for lower electronic states (5 atoms): 25 s on 8 vCPUs (AMD EPYC).", "RPBE single point of a molecule in the DFT code, with a search for lower electronic states (5 atoms): 13 s on 8 vCPUs (AMD EPYC).", "rev-vdW-DF2 single point, with a search for lower electronic states, 3 runs (72 to 77 atoms): 310 to 984 s each on 16 vCPUs (AMD EPYC, Intel Xeon).", "optB88-vdW single point, with a search for lower electronic states, 3 runs (72 to 77 atoms): 320 to 802 s each on 16 vCPUs (AMD EPYC).", "RPBE single point, with a search for lower electronic states, 3 runs (72 to 77 atoms): 339 to 483 s each on 16 vCPUs (AMD EPYC).", "r²SCAN+rVV10 force constants by finite differences in the DFT code, 4 runs (72 to 77 atoms): 826 to 2,109 s each on 16 vCPUs (AMD EPYC, Intel Xeon).", "r²SCAN+rVV10 force constants by finite differences in the DFT code (5 atoms): 127 s on 8 vCPUs (AMD EPYC)."]}